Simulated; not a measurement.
{"formula": "MgSn", "space_group": "R-3m", "property": "electric field gradients and quadrupole couplings", "method": {"name": "r²SCAN", "program": "dft", "known_error": "In our tests on 74 crystals, 83 quadrupole couplings of various elements lay typically 10% from the measured ones, and within 25% four times in five, though small ones can be far off."}, "notes": ["The gradients are for atoms at rest. Vzz is the tensor's principal value of largest size. A coupling is the size of eQVzz/h, for the isotope's tabulated quadrupole moment Q (Stone, IAEA, INDC(NDS)-0833, 2021).", "Spin–orbit coupling is left out, which can move the gradients at and beside Sn. In our tests it moved some heavy elements' by next to nothing, and Bi's in Bi₂Se₃ by over half.", "The remaining notes are on the crystal's structure and ground state.", "r²SCAN puts grey tin, the reference for Sn, about 0.1 eV per atom too far below white tin, the metal (against the real difference in Mehl et al., arXiv:2010.07168). So a metal's formation energy can be about 0.1 eV too high for each Sn atom, as our fit to measured intermetallics also finds, with a wide scatter. That changes its energy above the hull only where elemental Sn is a competing phase."], "caution": "Some of these results are doubtful; see the notes after them.", "structure": {"cell": {"a": 3.527, "c": 13.363}, "sites": [["Mg", "3a", 0, 0, 0], ["Sn", "3b", 0, 0, 0.5]], "relaxed_in": "r²SCAN", "starting_structure": "a calculated one from the Alexandria database"}, "values": {"sites": {"Mg": {"Vzz_1e21_V_per_m2": -0.92, "asymmetry": 0.0, "Vzz_axis": "along c", "isotope": "25Mg", "quadrupole_coupling_size_MHz": 4.44, "highest_NQR_line_MHz": 1.33}, "Sn": {"Vzz_1e21_V_per_m2": -26.1, "asymmetry": 0.0}}}, "ground_state": {"method": "r²SCAN", "program": "dft", "energy_above_hull_meV_per_atom": 104, "magnetic_order": "none"}, "notes_on_the_results": {"notes": ["At Sn, a coarser mesh of k-points may change the gradient by up to a quarter, or by 0.04 × 10²¹ V/m² where it is small."]}, "run_times": {"this_property": ["r²SCAN single point with electric field gradients (2 atoms, 20,480 k-points): 9 s on 16 vCPUs (AMD EPYC).", "r²SCAN single point with electric field gradients (2 atoms, 8,640 k-points): 13 s on 4 vCPUs (AMD EPYC).", "Together these used 3.3 vCPU-minutes."]}}